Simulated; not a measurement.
{"formula": "Ba2TaN3", "space_group": "C2/c", "property": "pair of antisites", "of": {"defect": "Ba and Ta on each other's sites", "charge": 0}, "method": {"name": "r²SCAN supercell, relaxed in a fixed cell", "program": "dft", "known_error": "It wasn't checked against measurement; in our tests larger cells changed it by up to 0.52 eV, and may change it by more where the two atoms aren't neighbours or leave their sites."}, "notes": ["Two nearby atoms of unlike elements, from among Ba and Ta, were exchanged in a supercell of 72 atoms that repeats every 11.0 Å, and all atoms were relaxed in the fixed cell.", "Only the neutral defect was calculated, though in a crystal with a gap a charged one may cost less.", "An element's sites are numbered in the order in which the structure lists them.", "The values leave out spin–orbit coupling.", "The remaining notes are on the crystal's structure and ground state.", "One of its competing phases is an azide, and r²SCAN makes azides too stable beside N₂. So an azide can seem stable though the real one would release energy by giving off N₂.", "The gap in r²SCAN is typically 20 to 30% too narrow, by our tests."], "values": {"energy_to_exchange_two_nearby_atoms_eV": 4.4}, "structure": {"cell": {"a": 6.171, "b": 11.853, "c": 13.303, "beta": 91.19}, "sites": [["Ba", "8f", 0.2435, 0.1141, 0.4238], ["Ba", "8f", 0.2495, 0.1977, 0.859], ["Ta", "8f", 0.2403, 0.4972, 0.3336], ["N", "4e", 0, 0.0072, 0.25], ["N", "4e", 0, 0.5599, 0.25], ["N", "8f", 0.1911, 0.3428, 0.3713], ["N", "8f", 0.2255, 0.0903, 0.0503]], "relaxed_in": "r²SCAN", "starting_structure": "a calculated one from the Materials Project"}, "ground_state": {"method": "r²SCAN", "program": "dft", "energy_above_hull_meV_per_atom": 0, "magnetic_order": "none"}, "notes_on_the_results": {"notes": ["The cheapest pair is Ba1–Ta (3.49 Å), whose exchange takes 4.40 eV.", "The mean distance to the atoms that were nearest to each site goes from 2.90 to 2.53 Å with Ta on Ba1's site (6 N, which end at 1.87 to 3.59 Å) and from 1.95 to 2.61 Å with Ba on Ta's site (4 N). Those atoms are each site's nearest before the swap, and needn't be so afterwards. The distances that shorten by 0.4 Å or more, to under 3.6 Å, are 1 N–Ta from 2.79 to 1.87 Å, 1 N–Ta from 2.95 to 1.90 Å, 1 N–Ta from 2.94 to 2.05 Å, 1 N–Ta from 2.90 to 2.17 Å, 2 Ba–N from 3.52 to 2.83 Å, 1 Ba–N from 3.21 to 2.80 Å and 13 more, which may include new bonds. In all, 1 Ta and 8 N move by 0.6 to 1.2 Å.", "The crystal's gap in r²SCAN is 2.38 eV, and the swap leaves no level deep in it, and no free electrons or holes. Its filled levels lie up to about 0.2 eV above the valence band.", "A learned potential (PET-OMat) gave DFT its first guesses. It also pushed the atoms around this pair to look for other minima, and the lowest that it reached in that way led DFT to a higher form. Also relaxed: Ba1–Ta (3.49 Å) from a pushed guess, 0.66 eV higher; Ba1–Ta (3.70 Å), 0.75 eV higher; Ba1–Ta (3.58 Å) from its first guess, 0.92 eV higher; Ba2–Ta (3.63 Å), 0.94 eV higher; Ba1–Ta (3.58 Å) from a pushed guess, 1.06 eV higher; Ba2–Ta (3.45 Å), 1.11 eV higher. Further pairs were relaxed only with that potential, which puts Ba2–Ta (3.91 Å) and Ba2–Ta (3.83 Å) higher, though it can misrank them."]}, "run_times": {"this_property": ["The learned potential PET-OMat, relaxations of a supercell with an antisite pair (72 atoms, 7 defect positions): 1.9 min on 16 vCPUs (AMD EPYC).", "r²SCAN relaxation in a fixed cell, 8 runs (72 atoms, 6 k-points): from 81 s (6 steps) to 4.5 min (7 steps) on 4 vCPUs (Intel Xeon), summing to 21 min.", "r²SCAN single point, 12 runs: from 22 s (24 atoms, 18 k-points) to 4.6 min (72 atoms, 6 k-points, spin-polarised) on 4 vCPUs, summing to 25 min.", "r²SCAN single point, 5 runs (72 atoms): from 27 s to 49 s (both of those: 6 k-points, spin-polarised) on 16 vCPUs (AMD EPYC), summing to 3.3 min.", "Together these used 4.5 vCPU-hours.", "Its runs, timed or not, include those on the perfect crystal."]}}